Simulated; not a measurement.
{"formula": "Co(NH3)3(CN)3", "space_group": "R-3", "property": "relaxed structure and formation energy", "method": {"name": "r²SCAN+rVV10", "program": "dft", "known_error": "On molecular and organic crystals with hydrogen in our tests, none with a Hubbard U, it put 14 formation energies 0.1 eV per atom below their measured enthalpies, and made volumes 5% too small, on average. Its competing phases and elements may have used any of our builds. Put on one zero, their energies agreed within 0.13 meV per atom in nine of ten, but about one magnetic run in fifty ended in another state."}, "notes": ["The hull is built from a list of measured and predicted phases of these elements, in the same method. Most of those were relaxed by a learned potential and then loosely by DFT, which in a few left the potential's cell as it was.", "In our tests the cohesive energies of 22 transition metals missed by 0.4 eV per atom on average, and a compound carries its elements' errors in proportion.", "The formation energy leaves out zero-point energy, which matters with so much hydrogen, and in our tests those of compounds rich in N–H bonds lay 0.06 to 0.19 eV per atom below their measured enthalpies.", "The cohesive energy is relative to free atoms, and not to free molecules.", "A label such as Co1 counts that element's sites, in the structure's order.", "The formation energy is relative to ferromagnetic fcc Co (lower in r²SCAN+rVV10 than its usual form), graphite, N₂ molecules and H₂ molecules.", "Our list of phases has no other structure of this formula, so none was compared.", "In a crystal of molecules, the gap in r²SCAN+rVV10 was typically 35 to 45% narrower than by G₀W₀ in our tests.", "r²SCAN puts the magnetic metals Cr, Fe and Co too low in energy beside many of their compounds, so this crystal's energy above the hull may be too high."], "values": {"formation_energy_eV_per_atom": -0.188, "energy_above_hull_meV_per_atom": 64, "cohesive_energy_eV_per_atom": 4.29, "band_gap_eV": 3.7, "gap_is_direct": true, "least_direct_gap_eV": 3.7, "density_g_per_cm3": 1.77, "volume_Å3_per_atom": 9.27, "magnetic_order": "none", "dimensions_of_bonding": 0, "is_polar": false, "nearest_neighbours_Å": {"N–H": 1.02, "C–N": 1.16, "Co–C": 1.87, "Co–N": 1.96}, "neighbours": {"Co1": "6 C at 1.87 Å [CoC₆ octahedron]", "Co2": "6 N at 1.96 Å [CoN₆ octahedron]", "C": "1 N at 1.16 Å and 1 Co at 1.87 Å (N–C–Co 179°)", "N1": "3 H (2 at 1.02 and 1 at 1.03 Å) and 1 Co at 1.96 Å", "N2": "1 C at 1.16 Å", "H1": "1 N at 1.03 Å, facing 1 N at 1.92 Å (N–H···N 169°)", "H2 and H3": "1 N at 1.02 Å, facing 1 N at 2.32 to 2.46 Å (N–H···N 125 to 162°)"}, "lowest_mixture_of_other_formulas": [{"formula": "C3H6N6", "space_group": "P2_1/c", "share_of_atoms": 0.592, "formation_energy_eV_per_atom": -0.23}, {"formula": "NH3", "space_group": "P2_13", "share_of_atoms": 0.316, "formation_energy_eV_per_atom": -0.365, "structure_is_from": "the Materials Project"}, {"formula": "Co", "share_of_atoms": 0.053}, {"formula": "C", "share_of_atoms": 0.04}], "energy_above_that_mixture_meV_per_atom": 64}, "measured": ["Measured at an unlisted temperature: a = 10.921 Å and c = 10.765 Å (Iwata and Saito, Acta Crystallographica B 29, 822, 1973; COD 2106993). The relaxed volume is 4.9% smaller. In the measured cell, the relaxed fractional coordinates put every atom but H within 0.13 Å of its measured place, and every H within 0.21 Å. A measured place of H is often rough, above all where it was found with X-rays, which hardly see H and put it too near the atom that it is bonded to.", "Measured: volume 9.75 Å³/atom (diffraction)."], "structure": {"cell": {"a": 10.746, "c": 10.573}, "sites": [["Co", "3a", 0, 0, 0], ["Co", "3b", 0, 0, 0.5], ["C", "18f", 0.0144, 0.1495, 0.1006], ["N", "18f", 0.0249, 0.1595, 0.6081], ["N", "18f", 0.0249, 0.2424, 0.1646], ["H", "18f", 0.0111, 0.7779, 0.4337], ["H", "18f", 0.0307, 0.8755, 0.3091], ["H", "18f", 0.0983, 0.871, 0.6331]], "relaxed_in": "r²SCAN+rVV10", "before_relaxation": {"source": "a measured one from the Crystallography Open Database", "space_group": "R-3", "cell": {"a": 10.921, "c": 10.765}, "sites": [["Co", "3a", 0, 0, 0], ["Co", "3b", 0, 0, 0.5], ["C", "18f", 0.0207, 0.1511, 0.1015], ["N", "18f", 0.0269, 0.1582, 0.6056], ["N", "18f", 0.0353, 0.2412, 0.1655], ["H", "18f", 0.0082, 0.7917, 0.4296], ["H", "18f", 0.02, 0.8749, 0.3253], ["H", "18f", 0.1029, 0.8866, 0.6214]]}}, "notes_on_the_results": {"notes": ["DFT reaches this structure both by itself and after a learned potential has taken the relaxation's first steps. No distortion of lower symmetry was looked for, except any that an order of spins or orbitals brings, so the crystal may be unstable against one.", "The strongest bonds, judged by their lengths, form separate CoN₆H₁₈ and CoC₆N₆ groups, and the shortest contact between those is N–H at 1.92 Å. Between atoms other than H it is N–N at 2.94 Å.", "The relaxed crystal is itself among the listed phases, one from the Materials Project, and the Materials Project or the COD lists a sample in its space group.", "No moments survive from a start with parallel spins.", "The band gap is direct, at the zone-boundary point k = (0.5, 0.5, 0). The valence bands are as high at a point near k = (0.73, −0.04, 0.05), to within 0.01 eV. Here k is in the reciprocal axes of the conventional cell."]}, "run_times": {"relaxation_and_ground_state": ["The learned potential PET-OMat, first guess at the structure, which DFT may not use (38 atoms): 14 s on 4 vCPUs (AMD EPYC).", "r²SCAN+rVV10 single point, 4 runs (38 atoms, 54 k-points, spin-polarised): 5 to 12 s each on 16 vCPUs, summing to 36 s.", "r²SCAN+rVV10 relaxation, 4 runs (38 atoms): from 7 s (128 k-points, 2 steps) to 17 s (54 k-points, 9 steps) on 16 vCPUs, summing to 48 s.", "r²SCAN+rVV10 single point with band energies, 2 runs (38 atoms, 54 k-points): 6 s (bands at 32 k-points) and 8 s (bands at 25 k-points) on 16 vCPUs (Intel Xeon).", "Together these used 27 vCPU-minutes."]}}